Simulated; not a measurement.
{"formula": "Rb2Np3ZrO12", "space_group": "R-3m", "property": "Mössbauer parameters", "of": {"nucleus": "237Np"}, "method": {"name": "r²SCAN", "program": "dft", "known_error": "In our tests its isomer shifts missed 6 measured ones by 6 mm/s on average, of a range of 92."}, "notes": ["The parameters are for atoms at rest. They are calculated with harder PAW data than usual. Velocities are for the γ ray of 59.54 keV. They are calculated without the U, on the structure and in the magnetic order that r²SCAN+U gave. The coupling is eQVzz, for the ground level's tabulated quadrupole moment Q of +3886 mb (Stone, IAEA, INDC(NDS)-0833, 2021).", "The isomer shift is against NpAl₂, from the density at the nucleus by a straight line that is fitted to the measured shifts of 6 sites. So few sites, of which only one is in a metal, make the known error itself unsure. The one of Np(VI) was missed by 16 mm/s when it was left out of the fit. We haven't compared this nucleus's calculated couplings with measured ones.", "Spin–orbit coupling is left out, which can move the gradients at and beside Np. In our tests it moved some heavy elements' by next to nothing, and Bi's in Bi₂Se₃ by over half.", "The gradients are those of the magnetic state, whose order, uneven filling of the orbitals or slight distortion can give a site a gradient or an asymmetry that the structure's symmetry forbids.", "The line was fitted to shifts from −57 to +35 mm/s, so one outside that range may be further off.", "The remaining notes are on the crystal's structure and ground state.", "The ground state's moments on neptunium are the spins alone, without the orbital moments that spin–orbit coupling brings. The real moments on neptunium, and their order, may be quite different, or they may vanish.", "With spin–orbit coupling a gap in r²SCAN+U is usually too narrow, so it needn't be nearer the real one than the gap without.", "r²SCAN+U can choose the wrong magnetic order, or give one to a crystal that really has none."], "caution": "The crystal's structure or ground state is in some doubt; see the notes after the results.", "structure": {"cell": {"a": 7.84, "c": 18.407}, "sites": [["Rb", "6c", 0, 0, 0.3733], ["Np", "9d", 0.5, 0, 0.5], ["Zr", "3a", 0, 0, 0], ["O", "18h", 0.1283, 0.8717, 0.1901], ["O", "18h", 0.1278, 0.8722, 0.9371]], "relaxed_in": "r²SCAN+U (U = 1 eV on Np)", "starting_structure": "a calculated one from the Alexandria database"}, "values": {"sites": {"Np": {"isomer_shift_mm_per_s": -63, "quadrupole_coupling_mm_per_s": null}}}, "ground_state": {"method": "r²SCAN+U", "program": "dft", "energy_above_hull_meV_per_atom": 44, "magnetic_order": "antiferromagnetic", "kind_of_order_is_decided_in_this_method": false}, "notes_on_the_results": {"notes": ["At Np the calculation gives a quadrupole coupling eQVzz of +33.53 to +34.77 mm/s, from Vzz = +17.1 to +17.8 at 25° to its shortest bond (to O) and η = 0.64, with Vzz in 10²¹ V/m².", "No quadrupole coupling is given as a value, since the f shell may be partly filled, and this calculation can't be relied on for which of its orbitals are filled.", "No hyperfine field is given, since at Np it usually comes mostly from the 5f electrons' orbital moment, which needs spin–orbit coupling.", "The remaining notes are on the crystal's structure and ground state.", "The magnetic order is undecided, since the lowest states are too close to rank with confidence.", "The electrons with a U may settle in several states, and this is the lowest that a search found in this cell.", "The ground state's band edges weren't searched for again with spin–orbit coupling, so its gap with that may be too wide."]}, "run_times": {"this_property": ["r²SCAN single point, 2 runs (36 atoms, spin-polarised): 66 s (25 k-points) and 2.5 min (64 k-points) on 16 vCPUs (Intel Xeon).", "r²SCAN single point with electric field gradients (36 atoms, 64 k-points, spin-polarised, 800 eV cutoff): 9.0 min on 16 vCPUs (Intel Xeon).", "Together these used 3.4 vCPU-hours."]}}